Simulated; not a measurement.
{"formula": "Rb3Mo2Br9", "space_group": "P6_3/mmc", "property": "electric field gradients and quadrupole couplings", "method": {"name": "r²SCAN+U+rVV10 (U = 2.7 eV on Mo)", "program": "dft", "known_error": "In our tests on 74 crystals, none a known magnet or with a U, 83 quadrupole couplings lay typically 10% from the measured ones, but small ones can be far off, and in four salts with nearly degenerate d orbitals Fe's Mössbauer splittings were mostly 1.6 to 3 times too large."}, "notes": ["The gradients are for atoms at rest. Vzz is the tensor's principal value of largest size. A coupling is the size of eQVzz/h, for the isotope's tabulated quadrupole moment Q (Stone, IAEA, INDC(NDS)-0833, 2021). A site's number counts its element's sites in the structure's order.", "The gradients are those of the magnetic state, whose order, uneven filling of the orbitals or slight distortion can give a site a gradient or an asymmetry that the structure's symmetry forbids. Where it makes a site's atoms differ, the largest is given. An NQR line leaves out the hyperfine field of that order, which would split it.", "The remaining notes are on the crystal's structure and ground state.", "r²SCAN+U+rVV10 can choose the wrong magnetic order, or give one to a crystal that really has none."], "caution": "The crystal's structure or ground state is in some doubt; see the notes after the results.", "values": {"sites": {"Rb1": {"Vzz_1e21_V_per_m2": -1.34, "asymmetry": 0.0, "isotope": "87Rb", "quadrupole_coupling_size_MHz": 4.31, "highest_NQR_line_MHz": 2.16}, "Rb2": {"Vzz_1e21_V_per_m2": 1.62, "asymmetry": 0.01, "isotope": "87Rb", "quadrupole_coupling_size_MHz": 5.23, "highest_NQR_line_MHz": 2.62}, "Mo": {"Vzz_1e21_V_per_m2": -0.132, "asymmetry": 0.26, "isotope": "95Mo", "quadrupole_coupling_size_MHz": 0.07, "highest_NQR_line_MHz": 0.021}, "Br1": {"Vzz_1e21_V_per_m2": -19.8, "asymmetry": 0.44, "Vzz_axis": "at right angles to c", "isotope": "79Br", "quadrupole_coupling_size_MHz": 148, "highest_NQR_line_MHz": 76.3}, "Br2": {"Vzz_1e21_V_per_m2": 24.8, "asymmetry": 0.01, "Vzz_axis": "towards a neighbouring Mo", "isotope": "79Br", "quadrupole_coupling_size_MHz": 185, "highest_NQR_line_MHz": 92.7}}}, "structure": {"cell": {"a": 7.42, "c": 18.756}, "sites": [["Rb", "2b", 0, 0, 0.25], ["Rb", "4f", "1/3", "2/3", 0.0668], ["Mo", "4f", "1/3", "2/3", 0.6622], ["Br", "6h", 0.5013, 1.0026, 0.25], ["Br", "12k", 0.1677, 0.3354, 0.5868]], "relaxed_in": "r²SCAN+U+rVV10 (U = 2.7 eV on Mo)", "starting_structure": "a measured one from the Crystallography Open Database"}, "ground_state": {"method": "r²SCAN+U+rVV10", "program": "dft", "energy_above_hull_meV_per_atom": 0, "magnetic_order": "antiferromagnetic"}, "notes_on_the_results": {"notes": ["By Löwdin's projections, Br1's p orbital along the axis of Vzz holds 1.93 electrons, and the two across it 1.75 each on average; Br2's p orbital along the axis of Vzz holds 1.66 electrons, and the two across it 1.92 each on average. These counts move charge from anions to cations, so they compare only between sites with like neighbours, and to about 0.03 electron. In our tests such counts followed large changes of a gradient, but not always those of about 10%.", "The remaining notes are on the crystal's structure and ground state.", "The gap in r²SCAN+U+rVV10 may be too narrow, but a U on Mo or W can also open a gap in a crystal that is really a metal.", "A U works against bonds between atoms of Mo or W, and favours moments in their place: in our tests with r²SCAN, it removed the pairs of MoO₂'s measured structure, and took the real La₂Mo₂O₇ from 9 to 67 meV per atom above the hull. Here such atoms have moments and lie near enough to bond, so those moments, the structure and any gap may be false, and the crystal may seem more stable than it is."]}, "run_times": {"this_property": ["r²SCAN+U+rVV10 single point with electric field gradients (56 atoms, 30 k-points, spin-polarised): 2.0 min on 16 vCPUs (AMD EPYC).", "r²SCAN+U+rVV10 single point (56 atoms, 30 k-points, spin-polarised): 2.9 min on 16 vCPUs (AMD EPYC).", "Together these used 79 vCPU-minutes."]}}